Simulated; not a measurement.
{"formula": "C11H12N4", "space_group": "C2/c", "property": "spin–orbit splittings at the band edges", "method": {"name": "r²SCAN with spin–orbit coupling", "program": "dft", "known_error": "In our tests on 11 semiconductors with no atom heavier than tellurium, r²SCAN's split-off energies were typically 5% under the measured ones (in Carrier and Wei, arXiv:cond-mat/0403409), while its gaps are usually too narrow, and its spin splittings have had only one test against measurement (Sakano et al., arXiv:1205.3005)."}, "notes": ["The bands, and so the gap, were made self-consistent with spin–orbit coupling, with no atom moved.", "The crystal has an inversion, which with time reversal keeps every level twofold, so no band's spins are split.", "Coordinates of k are in the reciprocal axes of the conventional cell.", "The remaining notes are on the crystal's structure and ground state.", "In a crystal of molecules, the gap in r²SCAN+rVV10 was typically 35 to 45% narrower than by G₀W₀ in our tests."], "values": {"r²SCAN_gap_without_the_coupling_eV": 3.82, "r²SCAN_gap_with_the_coupling_eV": 3.82, "valence_top_at": "Γ", "conduction_bottom_at": "near k = (0.51, 0.47, −0.37)", "valence_spin_splitting_meV": 0, "valence_spin_splitting_coefficient_α_eV_Å": 0, "conduction_spin_splitting_meV": 0, "conduction_spin_splitting_coefficient_α_eV_Å": 0}, "structure": {"cell": {"a": 15.076, "b": 8.213, "c": 7.919, "beta": 90.35}, "sites": [["C", "4e", 0, 0.0091, 0.25], ["C", "8f", 0.0622, 0.2491, 0.8517], ["C", "8f", 0.0676, 0.2678, 0.3126], ["C", "8f", 0.0708, 0.0998, 0.3191], ["C", "8f", 0.1476, 0.2934, 0.755], ["C", "8f", 0.2065, 0.3853, 0.8639], ["H", "8f", 0.0301, 0.3622, 0.8903], ["H", "8f", 0.0793, 0.1808, 0.9654], ["H", "8f", 0.1238, 0.3364, 0.3611], ["H", "8f", 0.1287, 0.0421, 0.3737], ["H", "8f", 0.1316, 0.3694, 0.6456], ["H", "8f", 0.1819, 0.1845, 0.7098], ["N", "4e", 0, 0.3556, 0.25], ["N", "4e", 0, 0.8427, 0.25], ["N", "8f", 0.2493, 0.4604, 0.957]], "relaxed_in": "r²SCAN+rVV10", "starting_structure": "a measured one from the Crystallography Open Database"}, "ground_state": {"method": "r²SCAN+rVV10", "program": "dft", "energy_above_hull_meV_per_atom": 228, "magnetic_order": "none"}, "notes_on_the_results": {"notes": ["Without the coupling, neither edge is a threefold level that lies clear of the other bands, so no split-off energy is given.", "The remaining notes are on the crystal's structure and ground state.", "Its volume ends 7% smaller than in the measured structure from which it began. The calculation leaves out thermal and zero-point expansion."]}, "run_times": {"this_property": ["r²SCAN single point, 2 runs (54 atoms): 3 s (24 k-points) and 12 s (90 k-points) on 16 vCPUs.", "r²SCAN single point with band energies, 2 runs (54 atoms, 24 k-points): 5 s (bands at 20 k-points) and 26 s (bands at 66 k-points) on 16 vCPUs.", "r²SCAN+SOC single point with band energies (54 atoms, 24 k-points, with a search for the band edges over many further k-points): 29 s on 16 vCPUs (Intel Xeon).", "Together these used 20 vCPU-minutes."]}}